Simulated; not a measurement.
{"formula": "LaBO3", "space_group": "Pnma", "property": "large polarons", "method": {"name": "r²SCAN, by Fröhlich's model and Feynman's solution of it, from the band masses, the Born charges and the vibrations at Γ", "program": "dft", "known_error": "In our tests on six simple semiconductors and halides, the electrons' coupling lay within 20% of the value that follows from measurements in five (listed by Devreese, arXiv:cond-mat/0004497) and was half of it in CuCl (whose measured phonon we took from memory), and holes, edges of d or f bands and compounds of Pb, Bi or Po weren't tested."}, "notes": ["Masses are in electron masses, at the polar phonons' energy from each band edge, and α is the Fröhlich coupling. The model leaves out short-range forces, which can trap a carrier whatever its α.", "Here k is in the reciprocal vectors of the cell that is given.", "The remaining notes are on the crystal's structure and ground state.", "The gap in r²SCAN is typically 20 to 30% too narrow, by our tests."], "structure": {"cell": {"a": 5.864, "b": 5.116, "c": 8.266}, "sites": [["La", "4c", 0.2436, 0.25, 0.0845], ["B", "4c", 0.0825, 0.25, 0.7395], ["O", "4c", 0.0958, 0.25, 0.5742], ["O", "8d", 0.0869, 0.0183, 0.8236]], "relaxed_in": "r²SCAN", "starting_structure": "a measured one from the Crystallography Open Database"}, "values": {"electron_frohlich_coupling": 10.1, "electron_polaron_binding_meV": null, "electron_polaron_mass_m_e": null, "hole_frohlich_coupling": 5.57, "hole_polaron_binding_meV": null, "hole_polaron_mass_m_e": null, "mean_longitudinal_polar_phonon_meV": 57}, "ground_state": {"method": "r²SCAN", "program": "dft", "energy_above_hull_meV_per_atom": 0, "magnetic_order": "none"}, "notes_on_the_results": {"notes": ["ε∞ is 3.59 and ε₀ is 14.1, and 1/ε∞ − 1/ε₀, as a mean over directions, is 0.208. The longitudinal polar modes that screen most lie between 43 and 168 meV. One mean stands for them only roughly.", "Electrons, at Γ: the conductivity mass is 13, and α uses ⟨√m⟩² = 9.1. Summed over the polar modes, α is 10.12, and with a mean phonon of 56 meV the length √(ħ/2mω) is 2.7 Å. The polaron is bound by 773 meV, and its mass is 2000. With the band's anisotropy, the coupling adds to the polaron's mass, to first order, as α = 12.36 would in a round band. By direction and band, the masses run from about 4.0 to 22 or more, so one mass stands for them only roughly. The polaron's binding and mass count as no value, since so strongly coupled a carrier may well trap itself and hop, which a large polaron's model doesn't describe. Many carriers would lie further from the edge than the band was followed, so the conductivity mass and the polaron's mass are rough.", "Holes, at a point near k = (0.4, 0, 0): the conductivity mass is 2.2, and α uses ⟨√m⟩² = 2.7, over 2 bands. Summed over the polar modes, α is 5.57, and with a mean phonon of 55 meV the length √(ħ/2mω) is 5.1 Å. The polaron is bound by 341 meV, and its mass is 26. With the band's anisotropy, the coupling adds to the polaron's mass, to first order, as α = 7.93 would in a round band. The bands' mixing, which is left out, would make the polaron heavier. By direction and band, the masses run from about 0.92 to 25 or more, so one mass stands for them only roughly. The polaron's binding and mass count as no value, since so strongly coupled a carrier may well trap itself and hop, which a large polaron's model doesn't describe. Many carriers would lie further from the edge than the band was followed, so the conductivity mass and the polaron's mass are rough. At Γ the valence bands are within 0.04 eV of this edge, which a parabola with that conductivity mass wouldn't be, so the holes' values are rough.", "Each band within 0.12 eV of an edge is calculated out to 0.4 Å⁻¹ from it, and interpolated smoothly between the calculated directions. The conductivity mass is from the carriers' mean squared speed in those bands, by Boltzmann's weights. Their kT is set to two fifths of the phonons' energy, so that a parabolic band's current would be carried at that energy.", "For the coupling and the range of masses, a band is taken as a parabola in each direction, which understates α and the polaron's mass where it flattens further out. Where it doesn't reach the phonons' energy, the parabola is fitted where it comes nearest to that, and is rough. In the coupling, a split-off band counts by its Boltzmann factor at 300 K, or is left out if it's over 0.04 eV away and flat in some direction. A polaron's mass is the conductivity mass times the factor that Feynman's whole solution gives for the ellipsoid that best fits its band."]}, "run_times": {"this_property": ["r²SCAN DFPT Γ-point phonons, permittivity and Born charges with their ground state (20 atoms, 36 k-points, further k-points of its own for the field's response): 32 s on 16 vCPUs (AMD EPYC).", "r²SCAN single point with band energies, 2 runs (20 atoms, 36 k-points): 8 s (bands at 56 k-points) and 9 s (bands at 98 k-points) on 16 vCPUs (AMD EPYC).", "r²SCAN single point with band energies, 17 runs (20 atoms, 36 k-points): from 7 s to 52 s (both of those: bands at 10 k-points) on 4 vCPUs, summing to 3.8 min.", "Together these used 28 vCPU-minutes."]}}